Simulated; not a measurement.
{"formula": "Cr2MnFe", "space_group": "F-43m", "property": "magnetic moments under pressure", "method": {"name": "r²SCAN, from cells of slightly less and more volume with the shape and atoms relaxed, at 0 K", "program": "our DFT code", "known_error": "In our tests of r²SCAN on three strongly magnetic metals, the net moment's fall with pressure was within 12% of the measured one in two of them, but three times too small in YFe₂, and in 29 crystals whose d ln m/d ln V was 1 or more, another meta-GGA found no magnetic order in half, and typically differed by a factor of two in the rest."}, "notes": ["r²SCAN can give V, Cr or Mn moments that are too large, or that the real metal lacks, and may then make it far too soft. In one test, on ten metals in which a third or more of the atoms were of those elements and had at least 1 μB, three bulk moduli were 24 to 43% below the measured ones, and the rest within 18%.", "The remaining notes are on the crystal's structure and ground state.", "r²SCAN puts the magnetic metals Cr, Fe and Co too low in energy beside many of their compounds, so one that has been made can seem unstable, most of all where that element is among its competing phases.", "r²SCAN can give a metal moments that are too large, or that the real one lacks, and can choose the wrong order.", "r²SCAN's large moments on Cr made several metals' volumes over 5% too large in our tests."], "caution": "Some of these results are doubtful; see the notes after them.", "values": {"log_moment_slope_with_log_volume": 1.47, "hydrostatic_bulk_modulus_GPa": 114}, "structure": {"cell": {"a": 5.859}, "sites": [["Cr", "4a", 0, 0, 0], ["Cr", "4c", 0.25, 0.25, 0.25], ["Mn", "4b", 0.5, 0.5, 0.5], ["Fe", "4d", 0.75, 0.75, 0.75]], "relaxed_in": "r²SCAN", "starting_structure": "a calculated one from the Open Quantum Materials Database"}, "ground_state": {"method": "r²SCAN", "program": "our DFT code", "energy_above_hull_meV_per_atom": 175, "magnetic_order": "ferrimagnetic"}, "repeats": [{"of": "a calculation under pressure", "report": ["This is VASP's calculation of the response to pressure, in r²SCAN, after the crystal was relaxed again.", "Under pressure: with 2% less and more volume (steps of 0.02 in ln V), and the shape and atoms relaxed, in the same magnetic order, the pressure changes by +2.32 and −2.20 GPa, which is a bulk modulus of 113 GPa.", "The integral of the spin density's size, which is 2.48 μB per atom, changes by −3.08% when squeezed and by +2.89% when stretched, so d ln m/d ln V is 1.49. The net moment changes by −0.001 and −0.002 μB per formula unit.", "To allow for noise, this repeat takes a kink 1.5 times as large as a first run would. It may leave a strained cell's shape less fully relaxed."], "run_times": {"this_calculation": ["The learned potential PET-OMat, finite-difference Hessian to precondition DFT's relaxation, 4 runs (4 atoms): 1 to 10 s each on 4 vCPUs (AMD EPYC), summing to 13 s."]}}], "notes_on_the_results": {"notes": ["With 2% less and more volume (steps of 0.02 in ln V), and the shape and atoms relaxed, in the same magnetic order, the pressure changes by +2.34 and −2.24 GPa, which is a bulk modulus of 114 GPa.", "The integral of the spin density's size, which is 2.57 μB per atom, changes by −3.08% when squeezed and by +2.79% when stretched, so d ln m/d ln V is 1.47. The net moment changes by 0.000 and −0.003 μB per formula unit.", "Its elastic constants didn't settle whether the structure is mechanically stable, and these results are for it with its symmetry kept."]}, "run_times": {"this_property": ["Our DFT code, r²SCAN relaxation in a fixed cell, 3 runs (4 atoms, 16×16×16 k-mesh, spin-polarised, 1 step): 8 to 11 s each on 16 vCPUs (AMD EPYC), summing to 27 s."]}}